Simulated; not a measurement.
{"formula": "CaMg14FeO16", "space_group": "Pmmm", "property": "magnetic ordering temperature, exchange couplings and magnons", "method": {"name": "r²SCAN linear response, with a classical Monte Carlo", "program": "The DFT code and UppASD 6.0.2", "known_error": "On insulators it came within a fifth of the measured ordering temperature for 10 of 16 in our first test, but within a quarter for only 3 of 11 in a second, where it gave 0.5 to 5 times the measured one."}, "notes": ["The spins are turned slightly, with all the electrons free to relax, and the energy is mapped on E = −Σ J e·e over pairs of unit vectors, so a positive J favours parallel spins.", "The response is on a k-mesh of 45 points, with 652 empty bands and a smearing of 0.05 eV.", "The response leaves out the U with which the crystal was relaxed.", "The Curie–Weiss temperature is much rougher than an ordering temperature, and can have the wrong sign where couplings compete.", "A coupling's neighbours are the number of such pairs that an atom of its first site has, on average.", "With the same couplings, quantum spins S would have mean-field and Curie–Weiss temperatures (S + 1)/S times as large as these classical ones.", "For Cr, Mn, Fe and Ni, r²SCAN's couplings are about 1.1 to 1.7 times too strong (judging by Alaei et al., arXiv:2504.15764). Classical spins order too low, which partly hides that in the temperature.", "The remaining notes are on the crystal's structure and ground state.", "In our tests on oxides, the gap in r²SCAN with a U missed measured ones by 0.5 eV on average, and was about as often too wide as too narrow.", "r²SCAN+U can choose the wrong magnetic order, or give one to a crystal that really has none."], "caution": "Some of these results are doubtful; see the notes after them.", "values": {"neel_temperature_K": null, "mean_field_temperature_K": 177, "curie_weiss_temperature_K": -170, "model_keeps_the_order": true, "magnon_bandwidth_meV": 24, "fastest_magnon_speed_km_per_s": 15, "mean_spins_with_what_they_induce_μB": {"Fe": 3.95}, "chief_couplings": [{"pair": "Fe–Fe", "distance_Å": 4.29, "neighbours": 2, "spins": "opposed", "J_meV": -22.2}, {"pair": "Fe–Fe", "distance_Å": 8.48, "neighbours": 2, "spins": "opposed", "J_meV": -0.21}, {"pair": "Fe–Fe", "distance_Å": 8.58, "neighbours": 2, "spins": "parallel", "J_meV": 0.5}]}, "structure": {"cell": {"a": 4.289, "b": 8.482, "c": 8.532}, "sites": [["Ca", "1a", 0, 0, 0], ["Mg", "1c", 0, 0, 0.5], ["Mg", "1g", 0, 0.5, 0.5], ["Mg", "2o", 0.5, 0.2558, 0], ["Mg", "2p", 0.5, 0.2513, 0.5], ["Mg", "2s", 0.5, 0, 0.2561], ["Mg", "2t", 0.5, 0.5, 0.2502], ["Mg", "4u", 0, 0.2536, 0.2552], ["Fe", "1e", 0, 0.5, 0], ["O", "1b", 0.5, 0, 0], ["O", "1d", 0.5, 0, 0.5], ["O", "1f", 0.5, 0.5, 0], ["O", "1h", 0.5, 0.5, 0.5], ["O", "2m", 0, 0.2622, 0], ["O", "2n", 0, 0.2511, 0.5], ["O", "2q", 0, 0, 0.2635], ["O", "2r", 0, 0.5, 0.2601], ["O", "4v", 0.5, 0.25, 0.2495]], "relaxed_in": "r²SCAN+U (U = 2.5 eV on Fe)", "starting_structure": "a calculated one from the Materials Project"}, "ground_state": {"method": "r²SCAN+U", "program": "dft", "energy_above_hull_meV_per_atom": 42, "magnetic_order": "antiferromagnetic"}, "notes_on_the_results": {"notes": ["In this calculation it is an insulator.", "All of one atom's couplings add up to: Fe +45.7 meV. In such a sum each counts as positive where it favours this order. The model fades them out between 7 and 14 Å, and each sum is of the faded ones, though the chief couplings are given whole. In the model, parallel spins lie 45 meV per spin above this order, with the structure held.", "This order isn't quite stable in the model, but cooling it in UppASD finds nothing that is lower by a thousandth of its energy.", "In a classical Monte Carlo (UppASD) it orders at 17 K, against 177 K in mean field. Its couplings of over a twentieth of the strongest join the spins only into chains. The Monte Carlo's figure then rests on what little holds the order together, and on the shape of the sample that was simulated, so it isn't given as a value. Whether and where the real crystal orders would also depend on quantum fluctuations and on the anisotropy, which is left out.", "The magnons are from linear spin-wave theory without anisotropy. The long waves' speed in the slowest direction couldn't be settled.", "The remaining notes are on the crystal's structure and ground state.", "The lowest calculated mixture of competing phases rests on the fitted energy of Fe, with which that metal's compounds are usually off by 0.1 eV for each of its atoms, and seldom by over 0.3. Alloys and other metal-rich compounds of Fe are left out in r²SCAN+U, and one of them might lower the mixture."]}, "run_times": {"this_property": ["r²SCAN single point (64 atoms, 32 k-points, spin-polarised, light settings): 55 s on 16 vCPUs (AMD EPYC).", "r²SCAN single point with exchange couplings (64 atoms, 45 k-points, spin-polarised): 8.7 min on 32 vCPUs (AMD EPYC).", "UppASD, classical Heisenberg Monte Carlo temperature scan with the model's ground state and spin waves (2 spins and 38 couplings per cell, supercells of some thousands of spins): 41 s on 16 vCPUs (AMD EPYC).", "Together these used 5.0 vCPU-hours."]}}